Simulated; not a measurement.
{"formula": "CsUVCl6", "space_group": "P312", "property": "refractive index and optical absorption", "method": {"name": "r²SCAN+U+rVV10 by independent particles, moved to HSE06's gap, without excitons, local fields, phonons or spin–orbit coupling", "program": "dft", "known_error": "In our test on PbTe, whose gap spin–orbit coupling nearly closes, this method falsely made it a solar cell of 28% efficiency."}, "notes": ["Spin–orbit coupling, which is left out, splits a partly filled f shell, and may change the gap and this spectrum markedly.", "The onsets share the error of HSE06's gap. We have no test on such magnets, and in our tests on four magnetic dioxides of actinides HSE06 missed the measured gap by 0.3 eV on average.", "The remaining notes are on the crystal's structure and ground state.", "A partly filled 5f shell has several states in r²SCAN, and a calculation can end in one that is up to 0.1 eV per atom above the lowest, with another gap and another ranking of the magnetic orders. In our tests against measurement, r²SCAN bound uranium's fluorides and chlorides too strongly, by 0.06 to 0.24 eV per atom, and most at its highest valences.", "The ground state's moments on uranium are the spins alone, without the orbital moments that spin–orbit coupling brings. The real moments on uranium, and their order, may be quite different, or they may vanish.", "r²SCAN puts the filled 5f levels of uranium too high and the empty ones too low, so the real gap may be much wider than r²SCAN's, as it was by 1.5 to 2 eV in our tests of three dioxides.", "With spin–orbit coupling a gap in r²SCAN+U+rVV10 is usually too narrow, so it needn't be nearer the real one than the gap without.", "r²SCAN+U+rVV10 can choose the wrong magnetic order, or give one to a crystal that really has none."], "caution": "Some of these results are doubtful; see the notes after them.", "values": {"refractive_index_at_long_wavelengths": 1.66, "electronic_permittivity": 2.76, "refractive_index_at_589_nm": 1.69, "refractive_index_at_589_nm_by_polarisation": {"across c": 1.71, "along c": 1.67}, "birefringence_at_long_wavelengths": 0.029, "birefringence_at_589_nm": 0.038, "abbe_number": 23, "onset_of_direct_absorption_at_1_per_μm_eV": 3.13, "onset_above_band_gap_eV": 0.01, "onset_of_direct_absorption_at_10_per_μm_eV": 3.74, "direct_absorption_at_589_nm_per_μm": 0, "efficiency_of_an_ideal_solar_cell_0.5_μm_thick_by_direct_absorption_percent": 2.5}, "structure": {"cell": {"a": 6.791, "c": 7.721}, "sites": [["Cs", "1a", 0, 0, 0], ["U", "1d", "1/3", "2/3", 0.5], ["V", "1f", "2/3", "1/3", 0.5], ["Cl", "6l", 0.3778, 0.0283, 0.307]], "relaxed_in": "r²SCAN+U+rVV10 (U = 1 eV on V)", "starting_structure": "a calculated one from the Alexandria database"}, "ground_state": {"method": "r²SCAN+U+rVV10", "program": "dft", "energy_above_hull_meV_per_atom": 101, "magnetic_order": "ferrimagnetic"}, "notes_on_the_results": {"notes": ["Spin–orbit coupling takes much of r²SCAN+U+rVV10's gap, so this spectrum, which lacks it, may be far from the real one.", "Every transition is moved up by 1.51 eV, which makes the least direct gap 3.13 eV, as in HSE06. That is also its band gap, to within 0.02 eV.", "The transition across r²SCAN+U+rVV10's least direct gap, at M, is weak: its Kane energy 2|p|²/m is 0.05 eV, as a mean over polarisations (0.06 across c and 0.02 along c). That is summed over the 3 transitions within about 0.03 eV of the lowest. No transition at that point up to 3.0 eV higher has a mean Kane energy of 1 eV.", "Up to 10 eV, the mean ε₂, smoothed by 0.1 eV, has 6 peaks, of which the lowest in energy and the most prominent are 0.77 at 3.7 eV, 0.33 at 5.7 eV, 2.5 at 8.1 eV and 4.1 at 9.0 eV.", "Sunlight (AM1.5G) offers 1.3 mA/cm² above the band gap of 3.12 eV, of which a film 500 nm thick on a mirror, with no reflection at its front, absorbs 1.0. With only the radiative loss of a perfect absorber with that gap, a film's efficiency would be 2.5%.", "In a magnet one shift for all transitions is crude, and those within an ion's own shell, which colour many such crystals, are missing. With uranium, spin–orbit coupling could lower the edge by anything from almost nothing to about 1.2 eV, and no value from this spectrum is corrected for that. If p, d or f levels of uranium form a band edge, spin–orbit coupling mixes them, which can brighten a weak or forbidden transition, though not one that parity forbids. r²SCAN+U+rVV10 misplaces the f levels of uranium, so the transitions from or to them are unreliable."]}, "run_times": {"this_property": ["HSE06 single point with band energies, 2 runs (9 atoms, 3×3×3 k-mesh, bands at 4 k-points, spin-polarised): 2.4 to 2.5 min each on 16 vCPUs (Intel Xeon).", "PBEsol+U single point, 9 runs (9 atoms, 12 k-points, spin-polarised): 19 s to 3.5 min each on 4 vCPUs (Intel Xeon), summing to 16 min.", "PBEsol+U search for the lowest filling of the orbitals (9 atoms, 12 k-points, spin-polarised, light settings): 37 s on 4 vCPUs (Intel Xeon).", "r²SCAN+U+rVV10 single point with independent-particle optics (9 atoms, 150 k-points, 71 empty bands, k·p interpolation between the k-points, spin-polarised): 63 min on 4 vCPUs (Intel Xeon).", "r²SCAN+U+rVV10 single point with independent-particle optics (9 atoms, 150 k-points, 1 k-point for the optics, 36 empty bands, spin-polarised): 51 s on 16 vCPUs (Intel Xeon).", "Together these used 6.9 vCPU-hours."]}}